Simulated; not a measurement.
{"formula": "BiPtInO6", "space_group": "P4_2nm", "property": "plasma frequency and Fermi velocity", "method": {"name": "r²SCAN", "program": "The DFT code and BoltzTraP2 26.3.1", "known_error": "In our tests on 28 metals, its plasma frequencies missed the measured ones by 13% in the median and were mostly too high, most of all in the magnets Fe and FeSn, at 1.7 and 2.6 times the measured."}, "notes": ["BoltzTraP2 interpolated the bands from 1470 irreducible k-points. The sums over the Fermi surface are at 300 K, without spin–orbit coupling. The plasma frequency is Drude's, unscreened. All electrons are taken to have one mean free path λ, which isn't calculated. Correlations that make electrons heavier are left out."], "caution": "Some of these results are doubtful; see the notes after them.", "structure": {"cell": {"a": 4.788, "c": 9.829}, "sites": [["Bi", "2a", 0, 0, 0], ["Pt", "2a", 0, 0, 0.3343], ["In", "2a", 0, 0, 0.6691], ["O", "4c", 0.1858, 0.1858, 0.4937], ["O", "4c", 0.1854, 0.1854, 0.1765], ["O", "4c", 0.2037, 0.2037, 0.835]], "relaxed_in": "r²SCAN", "starting_structure": "a calculated one from the Alexandria database"}, "values": {"plasma_frequency_eV": 0.51, "rms_fermi_velocity_1e5_m_per_s": 1.89, "resistivity_times_mean_free_path_1e-16_ohm_m2": 514, "lowest_plasma_frequency_eV": 0.5, "highest_plasma_frequency_eV": 0.51, "resistivity_times_mean_free_path_along_best_axis_1e-16_ohm_m2": 456, "resistivity_times_mean_free_path_along_worst_axis_1e-16_ohm_m2": 688}, "ground_state": {"method": "r²SCAN", "program": "dft", "energy_above_hull_meV_per_atom": 79, "magnetic_order": "none"}, "notes_on_the_results": {"notes": ["The plasma frequency is 0.51 eV in the ab plane and 0.50 along c, with a root mean square of 0.51. On their own k-mesh, these sums have 0.034 states per eV and atom at the Fermi level.", "The resistivity times λ is 456 × 10⁻¹⁶ Ω m² in the ab plane and 688 along c, with a harmonic mean of 514.", "In this method it has few carriers, whose number rests on a slight overlap of the bands, so these figures are only rough.", "The remaining notes are on the crystal's structure and ground state.", "The ground state's bands, in r²SCAN, touch or overlap only slightly, and that functional can close a real gap.", "Spin–orbit coupling takes the ground state's density of states at the Fermi level from 0.04 to 0.00 per eV per atom."]}, "run_times": {"this_property": ["r²SCAN single point with band energies, 10 runs (18 atoms, 192 k-points): from 11 s (bands at 50 k-points) to 48 s (bands at 735 k-points) on 16 vCPUs (AMD EPYC), summing to 5.1 min.", "BoltzTraP2, band interpolation and Boltzmann transport, 5 runs (18 atoms, 4 bands): from 2 s (50 irreducible k-points) to 14 s (1,470 irreducible k-points) on 4 vCPUs (AMD EPYC), summing to 24 s.", "Together these used 84 vCPU-minutes."]}}